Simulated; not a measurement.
{"formula": "LiTl2PdF6", "space_group": "I4/mmm", "property": "relaxed structure and formation energy", "method": {"name": "r²SCAN", "program": "our DFT code", "known_error": "On oxides and halides in our tests, it missed measured formation enthalpies by 0.07 eV per atom and volumes by 1% on average. Its competing phases and elements may have used any of our builds. Put on one zero, their energies agreed within 0.13 meV per atom in nine of ten, but about one magnetic run in fifty ended in another state."}, "notes": ["A learned potential took the relaxation's first steps, and DFT finished it. No distortion of lower symmetry was looked for, except any that an order of spins or orbitals brings, so the crystal may be unstable against one.", "The values with spin–orbit coupling rest on a further run, with no atom moved and the spins started along c. All the others leave it out. In our tests on six compounds, our DFT code and VASP differed by 0.01 eV per atom on average in the coupling's effect on the formation energy.", "The hull is built from a list of measured and predicted phases of these elements, in the same method. Most of those were relaxed by a learned potential and then loosely by DFT, which in a few left the potential's cell as it was.", "In our tests the cohesive energies of 22 transition metals missed by 0.4 eV per atom on average, and a compound carries its elements' errors in proportion.", "Without spin–orbit coupling, which lowers free atoms of Tl, Pb, Bi and Po, the cohesive energy is too high.", "A label such as F1 counts that element's sites, in the structure's order.", "The formation energy is relative to bcc Li, hcp Tl, fcc Pd (ferromagnetic in r²SCAN, unlike the real metal; the moments lower that metal by about 10 meV per Pd atom) and F₂ molecules.", "Our list of phases has no other structure of this formula, so none was compared.", "Its gap is called direct or indirect in the zone of the magnetic cell, which is twice as large as the crystal's primitive cell and folds its bands.", "r²SCAN can choose the wrong magnetic order, or give one to a crystal that really has none."], "caution": "Some of these results are doubtful; see the notes after them.", "values": {"formation_energy_eV_per_atom": -2.033, "energy_above_hull_meV_per_atom": 47, "cohesive_energy_eV_per_atom": 3.54, "band_gap_eV": 1.05, "gap_is_direct": false, "least_direct_gap_eV": 1.07, "density_g_per_cm3": 7.33, "volume_Å3_per_atom": 14.4, "magnetic_order": "antiferromagnetic", "kind_of_order_is_decided_in_this_method": true, "net_moment_μB_per_formula_unit": 0.0, "formation_energy_with_spin_orbit_eV_per_atom": -1.995, "band_gap_with_spin_orbit_eV": 1.03, "dimensions_of_bonding": 3, "is_polar": false, "nearest_neighbours_Å": {"Pd–F": 1.97, "Li–F": 2.0, "Tl–F": 2.93}, "neighbours": {"Li": "6 F (2 at 2.00 and 4 at 2.16 Å) [LiF₆ octahedron]", "Tl": "12 F (4 at 2.93 and 8 at 2.95 Å) [TlF₁₂ cuboctahedron]", "Pd": "6 F (4 at 1.97 and 2 at 2.21 Å)", "F1": "1 Li at 2.00 Å, 1 Pd at 2.21 Å and 4 Tl at 2.93 Å", "F2": "1 Pd at 1.97 Å, 1 Li at 2.16 Å and 4 Tl at 2.95 Å"}, "shortest_distances_of_other_pairs_Å": {"Li–Tl": 3.6, "Tl–Pd": 3.6}, "lowest_mixture_of_other_formulas": [{"formula": "TlPdF3", "space_group": "Pm-3m", "share_of_atoms": 0.5, "formation_energy_eV_per_atom": -1.678, "structure_is_from": "the Materials Project"}, {"formula": "Tl3F5", "space_group": "Pnma", "share_of_atoms": 0.2, "formation_energy_eV_per_atom": -2.007, "structure_is_from": "Alexandria"}, {"formula": "LiF", "space_group": "Fm-3m", "share_of_atoms": 0.15, "formation_energy_eV_per_atom": -3.171, "structure_is_from": "the Materials Project"}, {"formula": "LiTlF4", "space_group": "I4_1/a", "share_of_atoms": 0.15, "formation_energy_eV_per_atom": -2.429, "structure_is_from": "OQMD"}], "energy_above_that_mixture_meV_per_atom": 47}, "structure": {"cell": {"a": 5.849, "c": 8.421}, "sites": [["Li", "2a", 0, 0, 0], ["Tl", "4d", 0, 0.5, 0.25], ["Pd", "2b", 0, 0, 0.5], ["F", "4e", 0, 0, 0.2374], ["F", "8h", 0.2617, 0.2617, 0]], "relaxed_in": "r²SCAN", "before_relaxation": {"source": "a calculated one from the Open Quantum Materials Database", "space_group": "I4/mmm", "cell": {"a": 5.733, "c": 8.317}, "sites": [["Li", "2a", 0, 0, 0], ["Tl", "4d", 0, 0.5, 0.25], ["Pd", "2b", 0, 0, 0.5], ["F", "4e", 0, 0, 0.2367], ["F", "8h", 0.2542, 0.2542, 0]]}}, "notes_on_the_results": {"notes": ["Through its 6 F, Li shares faces with 8 Tl, and corners with 6 Pd. Through its 12 F, Tl shares faces with 4 Li, 6 Tl and 4 Pd, and corners with 12 Tl. Through its 6 F, Pd shares faces with 8 Tl, and corners with 6 Li.", "Without a U, the gap in r²SCAN of a compound with moments on an open d shell can be several times too narrow."]}, "run_times": {"relaxation_and_ground_state": ["The learned potential PET-MAD, first guess at the structure, which DFT may not use (10 atoms): 12 s on 4 vCPUs (AMD EPYC).", "Our DFT code, r²SCAN single point, 7 runs: from 4 s (10 atoms, 75 k-points, light settings) to 12 s (10 atoms, 4×4×4 k-mesh, spin-polarised, light settings) on 4 vCPUs (Intel Xeon), summing to 64 s.", "Our DFT code, r²SCAN relaxation, 2 runs (10 atoms, 75 k-points, spin-polarised): 15 s (8 steps) and 15 s (2 steps) on 4 vCPUs (Intel Xeon).", "Our DFT code, r²SCAN relaxation, 3 runs (spin-polarised, 2 steps): from 9 s (10 atoms, 300 k-points) to 12 s (10 atoms, 7×7×7 k-mesh) on 16 vCPUs (Intel Xeon), summing to 31 s.", "Our DFT code, r²SCAN single point with band energies, 3 runs (20 atoms, 150 k-points, spin-polarised): from 12 s (bands at 36 k-points) to 48 s (bands at 41 k-points) on 16 vCPUs (Intel Xeon), summing to 93 s.", "Our DFT code, r²SCAN single point with band energies (20 atoms, 36 k-points, bands at 12 k-points, spin-polarised): 23 s on 4 vCPUs (Intel Xeon).", "Our DFT code, r²SCAN+SOC single point with band energies (20 atoms, 36 k-points, bands at 12 k-points): 20 s on 16 vCPUs (Intel Xeon).", "Together these used 47 vCPU-minutes."]}}